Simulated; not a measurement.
{"formula": "Ba2NH", "space_group": "R-3m", "property": "point defect", "of": {"defect": "Ba vacancy"}, "method": {"name": "r²SCAN supercell at one k-point, searched from several starting structures in PBEsol, corrected for its size, and set against HSE06's band edges", "program": "VASP 6.6.1, with our DFT code for the band edges and the permittivity, and pydefect 0.10.1 for the correction"}, "notes": ["Charges from +4 to −2 were calculated, in a supercell of 48 atoms whose images lie 10.8 Å apart. There, at one mean-value k-point, away from Γ, VASP relaxed 37 defect structures with PBEsol, and then, with r²SCAN, the best at each charge that the defect held. A relaxation stops, often at its first step in the second functional, once it is predicted to gain under 4 meV more in the first or 8 meV in the second, and that gain is counted. One that runs out of steps may have up to 50 meV left. The size correction (after Kumagai and Oba) uses a static permittivity of 15 to 105 by axis.", "Only the nearest neighbours are listed, so longer bonds may be left out.", "The remaining notes are on the crystal's structure and ground state.", "A real form can lie above another if it is made at high pressure or temperature. DFT can also misrank two forms, as r²SCAN puts rutile above anatase, and hcp Co above bcc.", "The gap in r²SCAN is typically 20 to 30% too narrow, by our tests."], "caution": "Some of these results are doubtful; see the notes after them.", "values": {"host_band_gap_eV": 1.98, "stable_charges": [4, 0, -2], "transition_levels": [{"charges": "+4/0", "above_valence_band_eV": 0.64, "below_conduction_band_eV": 1.34}, {"charges": "0/-2", "above_valence_band_eV": 1.62, "below_conduction_band_eV": 0.36}], "formation_energy_with_fermi_level_at_valence_band_top_eV": {"+4": -1.49, "+3": -0.68, "+2": 0.0, "+1": 0.87, "0": 1.06, "-2": 4.3}, "formation_energy_with_fermi_level_in_mid_gap_eV": 1.06, "growth_for_these_energies": {"favours_the_defect": "most", "chemical_potentials_from_elements_at_0_K_eV": {"Ba": -0.46}, "in_equilibrium_with": ["N₂ gas at 1000 K and 1 bar", "solid BaH₂ from the Materials Project"]}, "opposite_growth": {"chemical_potentials_from_elements_at_0_K_eV": {"Ba": -0.11}, "in_equilibrium_with": ["solid BaH₂ from the Materials Project", "solid Ba₂N from the Materials Project"], "adds_to_formation_energy_eV": 0.35}, "capture_of_a_carrier": {"charge_before": 4, "captures": "electron", "zero_phonon_line_eV": 1.18, "relaxation_energy_eV": 0.63, "mean_phonon_energy_meV": 47, "huang_rhys_factor": 13.4, "classical_barrier_to_nonradiative_capture_eV": 0.12, "emission_peak_if_radiative_eV": 0.55, "emission_width_at_300_K_eV": 0.48}}, "structure": {"cell": {"a": 4.008, "c": 20.714}, "sites": [["Ba", "6c", 0, 0, 0.2609], ["N", "3a", 0, 0, 0], ["H", "3b", 0, 0, 0.5]], "relaxed_in": "r²SCAN", "starting_structure": "a measured one from the Crystallography Open Database"}, "ground_state": {"method": "r²SCAN", "program": "our DFT code", "energy_above_hull_meV_per_atom": 13, "magnetic_order": "none"}, "notes_on_the_results": {"notes": ["Aligned by the mean electrostatic potential, HSE06's valence-band top lies 0.47 eV below r²SCAN's, and its conduction-band bottom 0.20 eV above r²SCAN's, whose gap is 1.31 eV with the supercell's settings. Unless it is said below, a deep level stays put while those edges move, so its depth changes by that edge's shift.", "The level (+4/0) takes more than one electron at once (negative U), and there the charge +3 lies 0.17 eV higher, +2 lies 0.22 eV higher and +1 lies 0.45 eV higher. The level (0/−2) takes more than one electron at once (negative U), and there the charge −1 lies 1.14 eV higher.", "At a charge of −2, its 3 nearest N (at first 2.76 Å away) move about 0.35 Å outwards, and its 3 nearest H (at first 3.03 Å away) move about 0.25 Å outwards. At a charge of 0, one H atom nearby moves 3.6 Å, into the empty site, and then has 1 N at 1.03 Å. At a charge of +4, one N atom nearby moves 2.7 Å, into the empty site, and then has 2 N at 1.30 to 1.33 Å.", "At a charge of +4 the defect can capture an electron from the conduction-band bottom, which frees 1.18 eV. The atoms then move, by 3.5 amu^½ Å in mass-weighted distance, and give 0.63 eV to phonons, so the emission peaks at 0.55 eV. Of that relaxation, 0.34 eV is the correction for the cell's size, mostly for the ions' polarisation beyond it. The motion and its forces are only those within the cell. By the forces that set off that motion, the phonons' mean energy is 47 meV, and so the Huang–Rhys factor is 13. That makes the band 0.40 eV wide at half its height in the cold, and 0.48 eV at 300 K. The two states' parabolas cross 0.12 eV up, which is the classical barrier to capture without light. Any error in HSE06's gap passes into these energies. This capture is at the level (+4/+3), 0.81 eV above the valence-band top and 1.18 eV below the conduction-band bottom. That isn't among the levels above, since the state at a charge of +3 misses being stable by 0.17 eV where it comes nearest. In that state, with one unpaired electron and 80% of the atoms' spin on five Ba, one N atom nearby moves 2.8 Å, into the empty site, and then has 2 N at 1.31 to 1.33 Å, while one other N atom moves 1.4 Å towards the site. Stiff modes rule the phonons' mean energy, so the Huang–Rhys factor is a lower bound. In our tests in GaN, this method's emission peaks were 0.15 to 0.9 eV too low.", "At a charge of 0 or above, the vacancy's holes can bond the anions around it in many ways. So further starting structures brought those anions together, or moved one towards the empty site. The most promising new structures, if any, were also relaxed in r²SCAN, and count where it finds them clearly lower. A still lower one isn't ruled out. Not every starting structure settled in the search for a distortion that traps a hole at a charge of −2, so a lower state at a charge of −1 may have been missed.", "With the Fermi level at the valence-band top, the formation energy is 3.82 eV at a charge of −1. By these runs that charge is never stable.", "H₂ and N₂ are taken as no richer than at 1000 K and 1 bar, and all else is at 0 K. With the Fermi level less than 0.37 eV above the valence-band top its energy is below zero, so it would form until it had pushed the Fermi level back.", "The remaining notes are on the crystal's structure and ground state.", "The crystal lies 13 meV per atom above another structure of this formula, one from OQMD in space group P-3m1."], "on_the_method": {"known_error": "This sort of defect wasn't checked systematically, but donors' levels deeper than 0.1 eV were 0.4 eV from measured ones on average, and anion vacancies' 0.6 eV; formation energies were 0.5 eV off for Schottky and Frenkel pairs, nearly all in halides, and a like calculation of neutral oxygen vacancies was 0.8 eV off."}}, "run_times": {"this_property": ["Our DFT code, r²SCAN single point, 2 runs (4 atoms): 6 s (108 k-points) and 7 s (400 k-points) on 4 vCPUs (AMD EPYC).", "Our DFT code, HSE06 single point with band energies (4 atoms, 196 k-points, bands at 5 k-points): 43 s on 16 vCPUs (AMD EPYC).", "Our DFT code, r²SCAN single point with band energies (4 atoms, 196 k-points, bands at 4 k-points): 6 s on 4 vCPUs (AMD EPYC).", "Our DFT code, r²SCAN DFPT Γ-point phonons, permittivity and Born charges with their ground state (4 atoms, 196 k-points, further k-points of its own for the field's response): 27 s on 4 vCPUs (AMD EPYC).", "Our DFT code, r²SCAN DFPT Γ-point phonons with their ground state (4 atoms, 784 k-points): 12 s on 16 vCPUs (AMD EPYC).", "pydefect, finite-size charge corrections, 47 runs: 2 to 5 s each on 4 vCPUs (AMD EPYC), summing to 2.0 min.", "Its runs, timed or not, include those on the perfect crystal, and any on an element, but not those behind its hull of competing phases."]}}